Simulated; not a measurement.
{"formula": "RbGa3Cl8", "space_group": "C2/m", "property": "orbital make-up of the electronic states", "method": {"name": "r²SCAN+rVV10, with Löwdin's projections of the states", "program": "our DFT code", "known_error": "In our tests on 61 crystals, our DFT code and VASP agreed within 0.05 eV on a centre and 1 point on a share nine times in ten, but another choice of orbitals often changes a share by 10 to 60% of itself, and typically moves a centre by 0.1 eV, or by 0.3 for an early metal's d and 0.7 for a metal's p."}, "notes": ["Our DFT code projects the states on free atoms' orbitals, made orthogonal by Löwdin's method, and our own script averages over energy, so counts and shares are approximate.", "A shell's centre is the mean energy of the middle 80% of its filled states, over all its element's atoms, and its marks are the means around their 10% and 90% points. Its count includes its share of the bonds, so a formally empty shell has one too.", "Energies are from the valence-band top, and states are counted down to −17 eV. A shell may have gaps between its marks, so its centre is a mean and needn't be a level. Weight in a distant band can pull a mark far out, and the centre too.", "The shares of the highest filled and the lowest empty state are means over any states that are degenerate with them. Those within 0.3 eV can differ, since a flatter band nearby can outweigh that state.", "The rest of the states lies in shells that aren't named, such as most elements' outer s, or in no orbital, as between the atoms. Most metals' empty p shells aren't projected on, so their neighbours' counts and shares take in part of that weight.", "These states are calculated without spin–orbit coupling, which would split Rb 4p.", "The remaining notes are on the crystal's structure and ground state.", "The gap of a halide in r²SCAN+rVV10 is typically 25 to 35% too narrow, by our tests."], "caution": "The crystal's structure or ground state is in some doubt; see the notes after the results.", "structure": {"cell": {"a": 9.902, "b": 7.125, "c": 10.169, "beta": 93.58}, "sites": [["Rb", "2a", 0, 0, 0], ["Ga", "2c", 0, 0, 0.5], ["Ga", "4i", 0.4324, 0, 0.7371], ["Cl", "4i", 0.3082, 0, 0.5532], ["Cl", "4i", 0.3288, 0, 0.9205], ["Cl", "8j", 0.0624, 0.2509, 0.7392]], "relaxed_in": "r²SCAN+rVV10", "starting_structure": "a calculated one from the Alexandria database"}, "values": {"filled_shells": {"Rb 4p": {"electrons_per_atom": 6.0, "centre_eV": -9.1, "lower_mark_eV": -9.1, "upper_mark_eV": -9.1}, "Ga 4s": {"electrons_per_atom": 1.2, "centre_eV": -4.55, "lower_mark_eV": -13.5, "upper_mark_eV": -0.1}, "Ga 4p": {"electrons_per_atom": 1.2, "centre_eV": null, "lower_mark_eV": null, "upper_mark_eV": -2.1}, "Cl 3p": {"electrons_per_atom": 5.4, "centre_eV": -1.92, "lower_mark_eV": -4.0, "upper_mark_eV": -0.9}}, "shares_within_0.3_eV_of_the_valence_band_top_percent": {"Cl 3p": 57, "Ga 4s": 41, "Ga 4p": 1, "the rest": 2}, "shares_within_0.3_eV_of_the_conduction_band_bottom_percent": {"Ga 4p": 48, "Ga 4s": 23, "Cl 3p": 18, "the rest": 11}, "shares_of_the_highest_filled_state_percent": {"Cl 3p": 57, "Ga 4s": 41, "the rest": 1}, "shares_of_the_lowest_empty_state_percent": {"Ga 4p": 47, "Ga 4s": 24, "Cl 3p": 16, "the rest": 13}}, "ground_state": {"method": "r²SCAN+rVV10", "program": "our DFT code", "energy_above_hull_meV_per_atom": 44, "magnetic_order": "none"}, "notes_on_the_results": {"notes": ["Part of Ga 4p lies far down, among the s bands, which pull its lower mark down to −15.0 eV, and can pull its centre too, which comes out at −6.76 eV, so neither is given as a value.", "The highest energy at which Rb 4p holds most of the states is −9.06 eV, and the next band begins 3.20 eV above that.", "The remaining notes are on the crystal's structure and ground state.", "The crystal's relaxation moved far from the starting structure."]}, "run_times": {"this_property": ["Our DFT code, r²SCAN+rVV10 single point with density of states (12 atoms, 75 k-points, 600-point k-mesh for the density of states): 32 s on 16 vCPUs (Intel Xeon)."]}}